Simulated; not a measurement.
{"formula": "CaZn3In", "space_group": "Cmme", "property": "Bader charges", "method": {"name": "r²SCAN, with Bader's analysis of the density", "program": "our DFT code", "known_error": "In our tests on over 100 crystals, our DFT code's and VASP's mean charges of an element differed by 0.01 e in the median, and by about 0.3 e at most, in perchlorates, where our DFT code's match a calculation with all the electrons."}, "notes": ["Sites are numbered by element in the order of the structure's list, and are given only where an element's atoms differ by 0.05 e or more.", "A Bader charge is not an oxidation state: in a salt it's usually smaller, and in an alloy it also counts how the atoms share the space.", "Our own script averages the atoms' charges, and gives any maximum of the density on a bond between two like atoms of a non-metal or metalloid to those atoms.", "Electrons between the atoms, as in an electride, count as an atom's unless the density has a maximum there."], "values": {"mean_charges_e": {"Ca": 1.4, "Zn": -0.37, "In": -0.28}, "charges_of_unlike_sites_e": {"Zn1": -0.19, "Zn2": -0.47}, "mean_basin_volumes_Å3": {"Ca": 15.1, "Zn": 20.4, "In": 25.7}}, "structure": {"cell": {"a": 6.076, "b": 11.122, "c": 6.034}, "sites": [["Ca", "4g", 0, 0.25, 0.2552], ["Zn", "4a", 0.25, 0, 0], ["Zn", "8m", 0, 0.1404, 0.7774], ["In", "4b", 0.25, 0, 0.5]], "relaxed_in": "r²SCAN", "starting_structure": "a calculated one from the Alexandria database"}, "ground_state": {"method": "r²SCAN", "program": "our DFT code", "energy_above_hull_meV_per_atom": 56, "magnetic_order": "none"}, "run_times": {"this_property": ["Our DFT code, r²SCAN single point with Bader charges (10 atoms, 448 k-points): 36 s on 4 vCPUs (AMD EPYC)."]}}